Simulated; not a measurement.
{"material": "amorphous SiO₂/largely crystalline HfO₂ with an oxide layer of 75% Ce and 25% Ga", "family": "dipole layers between amorphous silica and largely crystalline hafnia", "design": {"dopant": "Ce", "codopant": "Ga", "share": 25}, "added_cations_1e14_per_cm2": {"Ce": 5.44, "Ga": 1.81}, "method": "Learned potentials made this structure. NEP89 quenched the two films, and PET-MAD relaxed them, and then, with every mass set to 25 u, melted the middle of the stack at 5000 K, held it at 3200 K for 4.5 ps, cooled it to 1400 K in 9 ps and then to 100 K, and relaxed it. r²SCAN at 500 eV (PAW, Γ point, dipole correction) then relaxed it for up to 12 steps, towards 0.12 eV/Å. Atoms tagged 0 stayed where the potentials put them, and those tagged 2 moved as one body. The undoped stacks' and crystalline oxides' values were calculated beforehand in the DFT code, with the same PAW files. A threshold shift is the vacuum step of a blank, which is the same stack with a layer of HfO₂, less this stack's.", "check_against_measurements": "This method missed its check: for six elements, differences between mean shifts were 0.32 V off, where 0.25 was allowed and predicting no change gives 0.44. That supports a large change's direction, and not its size. The other quantities are unchecked. No measured shift was compared for Ce. No measured shift was compared for Ga.", "limits": "There is no silicon channel, gate metal or fixed charge, and the layer was put at the interface by hand. The potentials have no explicit long-range electrostatics. PET-MAD's energies favour large dipoles more than r²SCAN's do, so it probably exaggerates differences between layers. The slab's free faces can set its gap. The melt's height is fixed by an assumed volume for each oxide, which the added thickness mostly repeats.", "note": "This is one small glass. Its step scatters from glass to glass by 0.6 to 1.2 V, depending on the layer, so only the mean of many is a prediction. A state's shares are as the DFT code divides it among the atoms, and another division would give other shares.", "zero_of_the_shifts": "The blank only adds HfO₂ to HfO₂, which should shift nothing, yet its vacuum step lies 0.26 ± 0.05 V from that of the stack with no layer, for an unknown cause. So the zero of these shifts is unsure by about that much, and those from the blank were mostly more negative than the measured ones.", "threshold_shift_of_all_cells_V": {"mean": -0.463, "standard_error": 0.065, "cells": 123, "mean_from_the_stack_with_no_layer": -0.201}, "r2SCAN": {"vacuum_step_hafnia_less_silica_eV": 0.227, "slab_gap_eV": 0.509, "highest_filled_state_shares": {"O": 0.93, "Si": 0.01, "Hf": 0.02, "Ce": 0.04, "Ga": 0.0}, "lowest_empty_state_shares": {"O": 0.03, "Si": 0.0, "Hf": 0.0, "Ce": 0.96, "Ga": 0.0}, "threshold_shift_V": -1.786, "largest_force_left_eV_per_angstrom": 0.105, "dopants": {"Ce": {"effective_coordination_number": 4.16, "oxygen_bond_angstrom": 2.174, "share_of_its_oxygens_on_Si": 0.56, "share_of_its_oxygens_on_Hf": 0.4}, "Ga": {"effective_coordination_number": 3.76, "oxygen_bond_angstrom": 1.828, "share_of_its_oxygens_on_Si": 0.43, "share_of_its_oxygens_on_Hf": 0.43}}, "Si_O_Si_bridges": 36, "oxygens_on_one_Si": 23, "O_O_bonds": 0}, "structure_from_the_learned_potentials": {"cell_angstrom": [10.5, 10.5, 29.0], "elements": "O O Si O O O O Si Si O O Si O O O Si O O Si Si Si O O Si O O O Si O O Si Si O O O O O Si Si O O O Si Si O O Si O O Si O O O O O O O O O Si O Si Si O O O O Si Si O O Si O Hf O Hf O Hf Hf O O Hf Hf O O O O Hf O O O O O O O Hf O Hf O Hf O Hf O O Hf O O Hf O O O Hf O Hf O O O O O Hf O O O Hf O O O O Hf Hf O Hf Hf Hf O O O Hf O O O O O Hf O Ce Ce Ga O O Ce O O O O O Ce O O Ce O O O O Ga O Ce", "tags": "01110100010100111001001000001100110001001010111011101010000110101111011111221112112122221122211211111212211122222222111112111212122112122221122211111111111111111111111", "positions_angstrom": [[2.293, 9.936, 7.046], [7.692, 9.345, 10.357], [8.759, 5.53, 11.522], [5.263, 6.688, 10.525], [10.026, 10.475, 7.251], [0.66, 7.411, 14.089], [7.614, 9.796, 5.942], [3.198, 8.731, 6.452], [0.568, 2.601, 8.519], [7.928, 1.958, 18.406], [9.346, 1.275, 5.154], [3.776, 6.595, 11.261], [1.461, 1.271, 8.527], [9.196, 4.045, 5.286], [3.236, 3.215, 16.605], [6.399, 5.843, 9.665], [8.147, 4.066, 11.857], [6.15, 9.936, 8.098], [1.002, 10.329, 7.945], [5.622, 2.77, 9.993], [3.392, 6.002, 7.328], [3.493, 7.612, 7.604], [9.874, 5.543, 16.178], [0.441, 7.893, 5.651], [5.853, 1.203, 6.136], [0.282, 7.858, 7.293], [1.754, 5.787, 7.394], [6.083, 5.442, 6.593], [8.757, 6.879, 12.429], [6.234, 2.022, 11.256], [0.398, 6.431, 8.103], [9.341, 2.633, 6.075], [6.022, 4.296, 9.903], [3.936, 2.739, 9.97], [2.081, 8.043, 5.379], [0.166, 2.857, 6.977], [4.703, 9.292, 5.97], [3.088, 4.105, 9.573], [6.062, 10.117, 6.481], [10.09, 9.16, 5.07], [10.292, 8.082, 16.508], [6.029, 2.026, 8.597], [0.945, 8.385, 15.36], [9.2, 10.286, 5.846], [1.181, 9.379, 9.257], [1.622, 3.702, 9.099], [2.861, 2.031, 13.709], [9.614, 5.577, 7.508], [3.099, 0.926, 14.873], [3.676, 4.141, 15.368], [9.878, 2.543, 9.576], [6.267, 6.156, 8.036], [10.382, 5.065, 11.525], [4.55, 5.86, 6.126], [3.512, 6.648, 12.832], [10.116, 6.56, 5.139], [7.469, 5.895, 5.82], [5.995, 3.833, 6.597], [8.076, 2.392, 7.054], [6.395, 9.843, 9.692], [2.889, 7.796, 10.492], [9.087, 5.544, 5.931], [9.179, 4.153, 15.58], [3.85, 4.76, 8.297], [5.129, 10.205, 10.6], [3.076, 5.164, 10.783], [7.922, 6.047, 10.154], [1.298, 8.086, 10.296], [6.465, 2.39, 7.079], [7.584, 4.213, 15.685], [0.541, 6.806, 9.637], [9.44, 6.819, 17.095], [8.28, 9.755, 18.065], [8.315, 0.471, 19.738], [4.644, 0.571, 21.92], [8.136, 1.832, 23.499], [2.527, 5.292, 15.041], [1.075, 5.667, 19.687], [4.576, 6.087, 19.8], [6.382, 2.984, 23.928], [5.756, 0.123, 13.906], [3.176, 8.5, 17.954], [9.882, 4.418, 22.397], [6.425, 9.801, 16.25], [4.644, 5.82, 21.915], [9.889, 0.542, 23.874], [1.133, 0.576, 21.916], [4.638, 7.08, 23.497], [9.929, 1.813, 20.104], [9.893, 9.747, 20.315], [9.892, 8.233, 23.926], [8.14, 8.548, 22.113], [4.641, 8.547, 22.108], [4.88, 7.949, 19.135], [8.29, 4.513, 18.299], [4.637, 1.833, 23.5], [9.865, 4.641, 20.334], [6.579, 8.427, 17.911], [4.978, 2.391, 18.947], [9.769, 3.022, 18.519], [7.335, 7.534, 19.556], [1.134, 1.833, 23.498], [0.7, 8.676, 11.623], [1.133, 3.3, 22.107], [1.136, 7.084, 23.493], [5.685, 7.717, 14.018], [2.942, 9.802, 20.279], [4.812, 0.561, 15.902], [6.393, 0.542, 23.871], [4.636, 3.294, 22.105], [2.886, 5.791, 23.859], [9.889, 9.67, 22.4], [8.132, 5.826, 21.916], [2.885, 4.414, 22.394], [8.134, 3.299, 22.109], [1.128, 5.824, 21.913], [5.793, 2.14, 16.12], [4.278, 10.348, 17.796], [9.699, 2.854, 16.407], [1.068, 0.278, 19.639], [2.477, 8.094, 15.887], [2.886, 8.23, 23.925], [6.341, 4.947, 20.26], [4.477, 0.612, 19.725], [2.582, 1.718, 19.511], [6.387, 5.791, 23.872], [6.358, 10.301, 20.106], [6.386, 8.232, 23.93], [4.2, 6.918, 14.985], [6.392, 9.666, 22.402], [8.144, 0.575, 21.918], [3.182, 3.397, 18.586], [8.144, 5.827, 19.826], [6.385, 4.417, 22.399], [0.556, 9.935, 15.064], [9.884, 2.984, 23.926], [2.886, 0.541, 23.867], [8.138, 7.08, 23.501], [2.885, 2.982, 23.924], [4.816, 7.795, 16.684], [1.15, 4.09, 18.47], [1.139, 8.55, 22.103], [9.883, 5.792, 23.869], [2.89, 9.666, 22.4], [7.857, 7.159, 16.991], [2.682, 0.44, 10.577], [1.001, 5.355, 13.474], [5.43, 0.806, 12.312], [1.497, 9.487, 18.159], [8.453, 9.312, 14.399], [6.464, 3.618, 17.428], [2.561, 6.881, 19.048], [4.599, 4.928, 18.237], [1.5, 2.795, 13.281], [2.945, 4.684, 20.288], [9.805, 4.13, 14.066], [9.518, 0.091, 16.447], [3.921, 3.239, 14.04], [9.07, 0.731, 12.355], [9.197, 9.03, 12.463], [1.122, 1.145, 11.244], [4.938, 5.136, 15.557], [9.967, 6.605, 18.657], [0.108, 1.08, 17.901], [6.67, 9.07, 14.581], [3.606, 1.247, 12.401], [9.764, 2.598, 11.877]]}, "structure_after_r2SCAN": {"cell_angstrom": [10.5, 10.5, 29.0], "elements": "O O Si O O O O Si Si O O Si O O O Si O O Si Si Si O O Si O O O Si O O Si Si O O O O O Si Si O O O Si Si O O Si O O Si O O O O O O O O O Si O Si Si O O O O Si Si O O Si O Hf O Hf O Hf Hf O O Hf Hf O O O O Hf O O O O O O O Hf O Hf O Hf O Hf O O Hf O O Hf O O O Hf O Hf O O O O O Hf O O O Hf O O O O Hf Hf O Hf Hf Hf O O O Hf O O O O O Hf O Ce Ce Ga O O Ce O O O O O Ce O O Ce O O O O Ga O Ce", "tags": "01110100010100111001001000001100110001001010111011101010000110101111011111221112112122221122211211111212211122222222111112111212122112122221122211111111111111111111111", "positions_angstrom": [[2.293, 9.936, 7.046], [7.666, 9.636, 10.416], [8.73, 5.784, 11.524], [5.273, 6.67, 10.517], [10.026, 10.475, 7.251], [0.662, 7.291, 13.874], [7.614, 9.796, 5.942], [3.198, 8.731, 6.452], [0.568, 2.601, 8.519], [7.825, 2.26, 18.368], [9.346, 1.275, 5.154], [3.791, 6.585, 11.225], [1.461, 1.271, 8.527], [9.196, 4.045, 5.286], [3.225, 3.282, 16.458], [6.423, 5.869, 9.651], [8.042, 4.36, 11.911], [6.15, 9.936, 8.098], [1.002, 10.329, 7.945], [5.628, 2.807, 9.97], [3.392, 6.002, 7.328], [3.493, 7.612, 7.604], [9.729, 5.731, 15.981], [0.441, 7.893, 5.651], [5.853, 1.203, 6.136], [0.282, 7.858, 7.293], [1.754, 5.787, 7.394], [6.083, 5.442, 6.593], [8.728, 7.206, 12.305], [6.267, 2.08, 11.237], [0.398, 6.431, 8.103], [9.341, 2.633, 6.075], [6.094, 4.309, 9.848], [3.959, 2.761, 9.96], [2.081, 8.043, 5.379], [0.166, 2.857, 6.977], [4.703, 9.292, 5.97], [3.092, 4.096, 9.57], [6.062, 10.117, 6.481], [10.09, 9.16, 5.07], [10.31, 8.173, 16.259], [6.029, 2.026, 8.597], [0.951, 8.332, 15.066], [9.2, 10.286, 5.846], [1.17, 9.363, 9.223], [1.622, 3.694, 9.113], [2.828, 2.184, 13.586], [9.614, 5.577, 7.508], [2.984, 1.082, 14.743], [3.67, 4.27, 15.275], [9.847, 2.582, 9.543], [6.267, 6.156, 8.036], [10.311, 5.235, 11.493], [4.55, 5.86, 6.126], [3.513, 6.698, 12.785], [10.116, 6.56, 5.139], [7.469, 5.895, 5.82], [5.995, 3.833, 6.597], [8.076, 2.392, 7.054], [6.352, 9.966, 9.697], [2.918, 7.732, 10.382], [9.087, 5.544, 5.931], [9.106, 4.314, 15.409], [3.85, 4.76, 8.297], [5.019, 10.289, 10.551], [3.068, 5.145, 10.796], [7.933, 6.187, 10.095], [1.341, 8.085, 10.266], [6.465, 2.39, 7.079], [7.51, 4.342, 15.431], [0.52, 6.84, 9.635], [9.334, 7.002, 16.902], [8.345, 10.04, 17.837], [8.243, 0.701, 19.557], [4.551, 0.751, 21.716], [8.043, 2.013, 23.295], [2.514, 5.423, 15.03], [0.982, 5.876, 19.496], [4.465, 6.276, 19.616], [6.289, 3.164, 23.724], [5.638, 0.194, 13.827], [3.048, 8.728, 17.821], [9.789, 4.599, 22.193], [6.271, 9.981, 16.19], [4.55, 6.001, 21.711], [9.796, 0.723, 23.669], [1.039, 0.757, 21.712], [4.545, 7.261, 23.292], [9.874, 2.021, 19.951], [9.833, 9.959, 20.105], [9.798, 8.414, 23.722], [8.046, 8.729, 21.909], [4.547, 8.728, 21.904], [4.782, 8.16, 19.028], [8.186, 4.789, 18.058], [4.543, 2.013, 23.295], [9.763, 4.828, 20.11], [6.486, 8.708, 17.866], [4.89, 2.571, 18.758], [9.671, 3.279, 18.383], [7.328, 7.788, 19.412], [1.04, 2.014, 23.294], [0.932, 8.846, 11.587], [1.04, 3.481, 21.902], [1.042, 7.264, 23.289], [5.681, 7.852, 13.977], [2.816, 9.953, 20.003], [4.724, 0.753, 15.779], [6.299, 0.723, 23.667], [4.542, 3.475, 21.9], [2.792, 5.971, 23.654], [9.795, 9.851, 22.196], [8.038, 6.007, 21.712], [2.791, 4.594, 22.19], [8.04, 3.48, 21.904], [1.034, 6.004, 21.709], [5.736, 2.309, 15.926], [4.122, 10.552, 17.637], [9.628, 3.074, 16.306], [0.99, 0.53, 19.489], [2.45, 8.205, 15.694], [2.793, 8.411, 23.72], [6.243, 5.184, 20.027], [4.382, 0.827, 19.545], [2.528, 1.945, 19.463], [6.293, 5.972, 23.668], [6.281, 10.445, 19.782], [6.293, 8.413, 23.726], [4.216, 7.045, 14.942], [6.298, 9.847, 22.198], [8.051, 0.756, 21.714], [3.09, 3.581, 18.435], [8.051, 6.039, 19.634], [6.291, 4.598, 22.195], [0.548, 9.818, 14.532], [9.79, 3.165, 23.722], [2.793, 0.722, 23.662], [8.044, 7.261, 23.296], [2.792, 3.163, 23.72], [4.73, 7.951, 16.633], [1.085, 4.316, 18.277], [1.045, 8.731, 21.898], [9.789, 5.973, 23.664], [2.796, 9.847, 22.195], [7.787, 7.473, 16.828], [2.493, 0.352, 10.726], [1.149, 5.254, 13.319], [5.391, 0.852, 12.215], [1.299, 9.769, 17.817], [8.416, 9.479, 14.441], [6.388, 3.83, 17.229], [2.434, 7.12, 18.875], [4.462, 5.113, 18.055], [1.461, 2.911, 13.122], [2.844, 4.898, 20.095], [9.822, 4.202, 13.936], [9.874, 0.096, 16.427], [3.837, 3.435, 13.884], [8.989, 0.931, 12.467], [9.419, 9.259, 12.649], [0.972, 1.192, 11.249], [4.954, 5.23, 15.453], [9.89, 6.814, 18.452], [0.166, 1.439, 17.778], [6.636, 9.22, 14.568], [3.574, 1.398, 12.296], [9.539, 2.774, 11.837]]}, "run_times": ["melt and quench of 2 cells with the learned potential PET-MAD, 64 runs (167 atoms): 2,063 to 5,001 s each on 4 vCPUs (AMD EPYC, Intel Xeon).", "r²SCAN relaxation, 128 runs (167 atoms): 434 to 13,799 s each on 16 vCPUs (AMD EPYC, Intel Xeon).", "HSE06 single point, 4 runs (167 atoms): 563 to 1,136 s each on 16 vCPUs (AMD EPYC, Intel Xeon)."]}